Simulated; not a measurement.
{"material": "amorphous Y₃₅Si₃₀B₂₀Al₁₅ oxide", "nominal_atomic_percent": {"Al": 5.66, "B": 7.55, "O": 62.26, "Si": 11.32, "Y": 13.21}, "how_its_cells_were_made": "The learned potential PET-MAD-S 1.6 cooled 6 melts of about 98 atoms (starting temperature 4200 to 4500 K) at 120 K/ps, with its pressure corrected to DFT's, to 45% of their starting temperature, and then to 300 K in a few ps. VASP, in r²SCAN+rVV10 without spin, then relaxed each glass's atoms and volume at 0 K. Springs kept the hot anions from pairing. So fast a quench leaves more disorder than a real glass has, and the composition may really crystallise or unmix.", "cell": "Number 5 of 6. One cell's values scatter about the glass's.", "atoms_in_the_cell": {"Al": 6, "B": 7, "O": 61, "Si": 11, "Y": 13}, "structure": {"method": "A learned potential's quench, last relaxed in r²SCAN+rVV10 by our DFT code.", "cubic_cell_side_angstrom": 10.819, "positions_angstrom": {"Al": [[5.9, 7.11, 8.17], [10.63, 7.03, 10.75], [6.4, 4.09, 10.6], [5.48, 1.87, 8.42], [0.03, 6.5, 7.89], [0.56, 6.12, 2.44]], "B": [[0.3, 5.83, 5.23], [8.35, 10.52, 6.4], [6.02, 9.8, 8.87], [1.29, 8.53, 8.81], [3.78, 2.91, 2.14], [8.34, 5.93, 9.32], [2.62, 4.86, 1.37]], "O": [[2.79, 3.46, 1.34], [1.89, 2.32, 5.92], [4.71, 10.3, 4.93], [3.65, 4.08, 6.39], [1.07, 8.1, 10.1], [5.56, 5.45, 0.61], [3.78, 1.56, 2.19], [7.3, 7.57, 5.62], [0.62, 2.52, 10.56], [0.42, 10.41, 2.9], [1.61, 5.53, 5.43], [9.73, 6.2, 9.26], [7.48, 6.67, 8.62], [8.7, 2.12, 9.62], [6.87, 8.41, 1.41], [2.64, 8.87, 3.6], [7.01, 10.64, 6.15], [0.4, 8.23, 7.81], [4.17, 1.63, 7.22], [8.97, 8.52, 2.97], [5.59, 8.85, 7.99], [7.79, 0.14, 1.16], [10.55, 5.89, 3.97], [8.86, 0.28, 7.55], [2.51, 9.19, 8.58], [2.17, 5.37, 2.55], [0.77, 3.02, 3.39], [7.95, 4.83, 10.05], [9.59, 1.58, 4.51], [5.26, 0.13, 8.9], [0.59, 8.19, 4.89], [6.71, 10.23, 3.42], [6.99, 2.17, 7.53], [8.08, 6.2, 2.2], [9.22, 9.99, 5.5], [7.0, 3.24, 1.24], [6.96, 9.52, 9.81], [9.88, 1.89, 1.93], [9.2, 7.91, 0.41], [1.91, 10.31, 5.79], [4.23, 7.83, 0.84], [6.41, 1.7, 4.36], [5.44, 3.03, 9.67], [8.78, 3.74, 3.51], [6.8, 4.95, 5.03], [5.32, 6.37, 6.69], [5.42, 6.79, 3.9], [0.77, 0.96, 8.31], [10.72, 5.52, 0.92], [2.54, 0.94, 10.31], [10.23, 6.05, 6.28], [3.13, 8.07, 6.07], [1.46, 5.76, 8.37], [4.54, 3.68, 2.96], [5.3, 10.36, 0.96], [0.77, 7.8, 1.98], [2.26, 10.0, 1.39], [2.39, 2.99, 8.54], [4.56, 6.63, 9.25], [9.42, 2.7, 7.0], [2.97, 5.58, 0.29]], "Si": [[8.34, 7.69, 1.72], [10.0, 2.69, 3.36], [1.54, 1.86, 9.38], [4.35, 6.42, 0.05], [8.54, 1.86, 8.07], [6.81, 9.83, 0.58], [2.0, 8.81, 5.17], [1.41, 9.18, 2.49], [2.98, 2.76, 7.05], [6.2, 6.46, 5.32], [6.17, 0.12, 4.78]], "Y": [[1.48, 1.34, 1.5], [0.2, 0.84, 6.29], [3.8, 10.12, 6.97], [6.58, 4.89, 2.77], [9.08, 10.69, 3.03], [6.06, 1.42, 2.06], [4.92, 8.71, 2.93], [3.41, 9.72, 10.51], [2.54, 3.9, 4.4], [9.31, 7.76, 4.98], [7.86, 3.08, 5.47], [3.07, 6.09, 7.18], [9.52, 3.44, 0.27]]}}, "density": {"method": "The volume that VASP's r²SCAN+rVV10 gave after the learned potential's quench.", "known_error": "It was 4% from the measured density (root mean square) in 45 oxide glasses and dense films.", "g_per_cm3": 3.51}, "thermal_conductivity": {"method": "Calculated by the harmonic theory of Allen and Feldman, in r²SCAN+rVV10 without spin, by our plane-wave PAW DFT code. That relaxed the cell's atoms again at its volume, to 0.003 eV/Å, and found its force constants by perturbation theory, at 500 eV and Γ. They were interpolated to 4×4×4 wavevectors, with the long-ranged forces of the Born charges. A mode's diffusivity sums its couplings to the others by the heat flux, and we gave that sum's delta function a Gaussian's standard deviation of 1.4 meV, which is four spacings of the lower half of the modes. The modes have Bose–Einstein statistics, and the structure is frozen at every temperature. Anharmonicity, the long free paths of sound waves, any electrons' heat and a film's interfaces are left out.", "known_error": "It usually reads low, and it failed its check on films. For about 55 bulk oxide glasses at room temperature, it gave a median 0.8 of the measured value, and 0.65 to 1.1 for eight in ten. About a quarter of those were measured as diffusivities, which we multiplied by our own heat capacities. For 19 oxide and nitride films the median was 0.8 too, but that range was 0.5 to 1.6, and it predicted the changes between one laboratory's films no better than assuming none. In–Zn and In–Ga–Zn oxides read 0.45 to 0.75, and no oxide of Hf or Zr could be checked. Other temperatures are nearly unchecked, and the cold values can be much lower still, as Si₃N₄'s was at 100 K.", "at_300_k_w_per_m_k": 0.701, "along_x_y_and_z_at_300_k_w_per_m_k": [0.639, 0.665, 0.799], "by_temperature_w_per_m_k": {"100 K": 0.396, "150 K": 0.522, "200 K": 0.603, "250 K": 0.66, "300 K": 0.701, "400 K": 0.755, "500 K": 0.788, "600 K": 0.809}}, "dielectric_response": {"method": "Perturbation theory in r²SCAN+rVV10 by our DFT code, on a shifted 2×2×2 mesh, with the ions' part from the harmonic modes at Γ. One soft mode can dominate that part in a cell.", "known_error": "These weren't themselves checked against measurements. In 356 oxide cells both constants were a median 2% above those of a method in VASP, whose static constant erred by about 25% against measured oxides. That one was 1.6 to 1.8 times too high for five of nine films with much La or Zr, and only 0.4 to 0.6 of the four highest measured constants, those of Nb₂O₅, SrTa₂O₆, LaLuO₃ and a bismuth borate.", "electronic_dielectric_constant": 2.89, "static_dielectric_constant": 9.07, "mean_born_charges_e": {"Al": 2.78, "B": 2.13, "O": -1.86, "Si": 3.14, "Y": 3.64}}, "run_times": ["r²SCAN+rVV10 relaxation, perturbation theory with a field and Allen–Feldman sums in our DFT code (98 atoms): 429 s on 16 vCPUs (Intel Xeon)."]}